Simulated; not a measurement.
{"formula": "Ni5IrTe12", "space_group": "C2/m", "property": "Mössbauer parameters", "of": {"nucleus": "193Ir"}, "method": {"name": "r²SCAN+rVV10", "program": "dft", "known_error": "These runs use's own PAW data, which differ from the ground state's."}, "notes": ["Spin–orbit coupling is left out, which can move the gradients at and beside Ir and Te. In our tests it moved some heavy elements' by next to nothing, and Bi's in Bi₂Se₃ by over half."], "structure": {"cell": {"a": 6.648, "b": 11.532, "c": 11.405, "beta": 101.33}, "sites": [["Ni", "2a", 0, 0, 0], ["Ni", "4g", 0, 0.333, 0], ["Ni", "4h", 0, 0.1668, 0.5], ["Ir", "2d", 0, 0.5, 0.5], ["Te", "4i", 0.116, 0, 0.3817], ["Te", "4i", 0.2957, 0, 0.8841], ["Te", "8j", 0.1313, 0.328, 0.3815], ["Te", "8j", 0.2064, 0.1663, 0.1173]], "relaxed_in": "r²SCAN+rVV10", "starting_structure": "a guess, made by putting other elements into a known structure and scaling its cell"}, "values": {"sites": {"Ir": {"isomer_shift_mm_per_s": -0.57, "quadrupole_splitting_mm_per_s": 1.52, "Vzz_1e21_V_per_m2": 9.85, "asymmetry": 0.05, "Vzz_axis": "at 60° to its shortest bond (to Te)"}}}, "ground_state": {"method": "r²SCAN+rVV10", "program": "dft", "energy_above_hull_meV_per_atom": 11, "magnetic_order": "none"}, "notes_on_the_results": {"notes": ["The parameters are for atoms at rest. Velocities are for the γ ray of 73 keV. The splitting has the sign of eQVzz, for the ground level's tabulated quadrupole moment Q of +751 mb (Stone, IAEA, INDC(NDS)-0833, 2021).", "By Löwdin's projections in the DFT code, Ir's d orbitals hold 8.14 electrons, and dxy + dx²−y² − (dxz + dyz)/2 − dz² is 0.00, with z along the axis of Vzz. These counts move charge from anions to cations, so they compare only between sites with like neighbours, and to about 0.03 electron. A positive imbalance makes Vzz more positive, but uneven p orbitals, which aren't counted, often outweigh it.", "The isomer shift is against Ir metal, from the density at the nucleus by a straight line that is fitted to the measured shifts of 7 sites. So few sites make the known error itself unsure, and five of them are complex ions, which we calculated in salts of our own choice."]}, "run_times": {"this_property": ["r²SCAN+rVV10 single point with electric field gradients (18 atoms, 480 k-points): 2.1 min on 16 vCPUs (Intel Xeon).", "r²SCAN+rVV10 single point with electric field gradients on a coarser k-mesh as a check (18 atoms, 245 k-points): 59 s on 16 vCPUs (Intel Xeon).", "r²SCAN+rVV10 single point (18 atoms, 245 k-points): 80 s on 16 vCPUs (Intel Xeon).", "Together these used 71 vCPU-minutes."]}}